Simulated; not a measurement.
{"formula": "Ca2Hf3O8", "space_group": "C2/m", "property": "band gap under pressure", "method": {"name": "r²SCAN, from cells of slightly less and more volume with the shape and atoms relaxed, at 0 K", "program": "dft", "known_error": "In our tests of r²SCAN on nine mostly stiff crystals without moments, the gap's dE/d ln V was on average 1.0 eV from the measured one and its dE/dP 7 meV per GPa, though a soft crystal's error per GPa can be many times that."}, "notes": ["The slopes leave out spin–orbit coupling, which can change them.", "The remaining notes are on the crystal's structure and ground state.", "The gap in r²SCAN is typically 20 to 30% too narrow, by our tests."], "caution": "Some of these results are doubtful; see the notes after them.", "values": {"gap_slope_with_pressure_meV_per_GPa": -2.0, "gap_slope_with_log_volume_eV": 0.24, "least_direct_gap_slope_with_log_volume_eV": 0.09, "hydrostatic_bulk_modulus_GPa": 122}, "structure": {"cell": {"a": 11.298, "b": 6.449, "c": 5.379, "beta": 110.98}, "sites": [["Ca", "4i", 0.2796, 0, 0.8479], ["Hf", "2a", 0, 0, 0], ["Hf", "4h", 0, 0.2639, 0.5], ["O", "4i", 0.1012, 0, 0.4127], ["O", "4i", 0.396, 0, 0.5654], ["O", "8j", 0.1099, 0.2192, 0.8969]], "relaxed_in": "r²SCAN", "starting_structure": "a calculated one, made by putting other elements into a structure from the Materials Project or the Crystallography Open Database and relaxing it with the learned potential PET-OMat"}, "ground_state": {"method": "r²SCAN", "program": "dft", "energy_above_hull_meV_per_atom": 62, "band_gap_eV": 4.73, "band_gap_with_spin_orbit_eV": 4.72, "magnetic_order": "none"}, "notes_on_the_results": {"notes": ["With 2% less and more volume (steps of 0.02 in ln V), and the shape and atoms relaxed, the pressure changes by +2.55 and −2.32 GPa, which is a bulk modulus of 122 GPa. Each 1% of volume changes a by 0.46%, b by 0.23% and c by 0.25%, and the angles too.", "The r²SCAN gap changes by −5 meV when squeezed and by +4 meV when stretched, so dE/d ln V is 0.24 eV and dE/dP is −2.0 meV per GPa.", "The least direct gap changes by −2 meV when squeezed and by +1 meV when stretched, so its dE/d ln V is 0.09 eV and its dE/dP is −0.7 meV per GPa.", "A slope of under 1 eV in the volume is within the method's error, so even its sign is unsure.", "The remaining notes are on the crystal's structure and ground state.", "Learned potentials relaxed some other structures of this formula and put them higher, and DFT didn't calculate them, so one may still be lower."]}, "run_times": {"this_property": ["r²SCAN relaxation in a fixed cell, 7 runs (13 atoms, 216 k-points): from 9 s (3 steps) to 20 s (5 steps) on 16 vCPUs (AMD EPYC), summing to 94 s.", "r²SCAN single point with band energies, 3 runs (13 atoms, 60 k-points, bands at 67 k-points): 17 to 28 s each on 4 vCPUs, summing to 64 s.", "Together these used 29 vCPU-minutes."]}}